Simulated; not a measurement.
{"formula": "SrBi2O6", "space_group": "P-31m", "property": "a U for most anions' p and metals' d shells, and the gap", "method": {"name": "ACBN0, starting from the crystal as relaxed in r²SCAN", "program": "Octopus 16.4; Quantum ESPRESSO 7.5", "run_in": "PBEsol+U by ACBN0", "as_run": ["Octopus calculated a U, less its J, for each shell below, from its own orbitals and occupations by ACBN0, self-consistently in PBEsol, without spin or spin–orbit coupling and with no atom moved."], "by_quantity": ["band gap: PBEsol with ACBN0's U's"], "in_general": "ACBN0 gives most anions' p shells and most metals' filled or filling d shells a U, from their Hartree–Fock energy, self-consistently in PBEsol without spin–orbit coupling. Its orbitals aren't orthogonalised, which can change gaps by 1 eV. A magnet starts from its ground state's order, and its orbitals' states aren't searched. On 67 crystals, four magnetic, our tests missed measured gaps by 0.5 eV on average, and by up to 2.4. Octopus calculates the U's and the bands, and Quantum ESPRESSO checks the gap with the same U's. Our own scripts read the gaps from them."}, "notes": ["Octopus calculated a U, less its J, for each shell below, from its own orbitals and occupations by ACBN0, self-consistently in PBEsol, without spin or spin–orbit coupling and with no atom moved.", "Hubbard U: Bi 5d 15.31 and O 2p 8.38 eV. No other shell gets one. A state counts towards a U by its share on that shell, so the U is smaller, often by half, where the shell's band mixes with another.", "The band edges were sought on the k-mesh, and at the ground state's own edges and nearest valleys."], "values": {"band_gap_by_ACBN0_in_eV": 3.0, "mean_U_of_the_most_electronegative_anion's_p_shell_by_ACBN0_in_eV": 8.4}, "structure": {"cell": {"a": 5.571, "c": 5.369}, "sites": [["Sr", "1a", 0, 0, 0], ["Bi", "2d", "1/3", "2/3", 0.5], ["O", "6k", 0.3706, 0, 0.2831]], "relaxed_in": "r²SCAN", "starting_structure": "a measured one from the Crystallography Open Database"}, "notes_on_the_results": {"notes": ["Band gap: those U's give 3.00 eV (Quantum ESPRESSO, which checks it, gives 3.02 eV). It is indirect, and the least direct one is 3.11 eV. In plain PBEsol, on the same structure, the gap is 1.30 eV."]}, "run_times": {"this_calculation": ["Octopus, PBEsol ACBN0 self-consistent DFT+U ground state with a second run without U (9 atoms, 4×4×4 k-mesh, 32×34×34 real-space grid): 23 min on 16 vCPUs (Intel Xeon)."]}}